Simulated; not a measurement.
{"material": "amorphous Ta₆₁Ge₃₉ oxide", "nominal_atomic_percent": {"Ge": 11.8, "O": 69.74, "Ta": 18.46}, "how_its_cells_were_made": "The learned potential PET-MAD-S 1.6 cooled 6 melts of about 98 atoms (starting temperature 4000 to 4300 K) at 89 to 95 K/ps, with its pressure corrected to DFT's, to 45% of their starting temperature, and then to 300 K in a few ps. VASP, in r²SCAN+rVV10 without spin, then relaxed each glass's atoms and volume at 0 K. Springs kept the hot anions from pairing. So fast a quench leaves more disorder than a real glass has, and the composition may really crystallise or unmix.", "cell": "Number 2 of 6. One cell's values scatter about the glass's.", "atoms_in_the_cell": {"Ge": 11, "O": 67, "Ta": 18}, "structure": {"method": "A learned potential's quench, last relaxed in r²SCAN+rVV10 by our DFT code.", "cubic_cell_side_angstrom": 11.318, "positions_angstrom": {"Ge": [[9.53, 6.53, 6.93], [7.85, 7.11, 2.53], [8.83, 0.48, 7.82], [10.96, 9.76, 10.61], [9.71, 3.33, 0.89], [4.53, 5.12, 0.82], [5.06, 7.89, 1.95], [8.36, 10.96, 0.19], [5.79, 10.43, 8.4], [4.71, 1.47, 6.43], [2.51, 3.18, 7.72]], "O": [[2.12, 6.97, 8.47], [4.28, 9.17, 1.15], [8.47, 1.6, 6.55], [9.58, 2.3, 2.24], [4.09, 7.23, 3.22], [3.04, 1.99, 6.52], [9.78, 1.43, 8.95], [7.29, 5.81, 3.53], [11.06, 6.4, 7.74], [0.35, 8.73, 9.43], [0.42, 6.54, 2.55], [2.92, 5.23, 0.22], [9.36, 10.83, 1.62], [6.03, 8.71, 8.16], [0.93, 6.6, 0.07], [4.96, 11.15, 7.04], [6.78, 5.86, 9.71], [1.19, 2.37, 8.55], [9.49, 7.59, 2.83], [4.42, 4.64, 2.49], [3.07, 0.15, 0.81], [9.32, 10.2, 10.24], [0.61, 11.22, 10.7], [6.87, 4.8, 7.3], [9.95, 10.56, 7.19], [5.19, 4.67, 5.14], [0.92, 8.56, 6.31], [9.0, 5.22, 5.91], [9.38, 4.38, 9.3], [8.19, 4.05, 0.31], [10.41, 1.58, 4.71], [7.38, 11.18, 8.58], [10.6, 10.29, 4.21], [5.4, 6.63, 0.78], [1.96, 4.67, 7.0], [5.31, 1.34, 11.24], [10.92, 2.7, 11.08], [6.9, 2.98, 9.49], [5.62, 2.67, 7.25], [4.78, 10.5, 9.82], [0.51, 0.8, 2.19], [1.05, 3.93, 2.08], [8.4, 6.65, 0.86], [6.71, 6.93, 6.01], [5.61, 0.11, 2.26], [9.49, 7.99, 5.92], [6.54, 2.7, 2.04], [0.43, 6.14, 5.25], [8.42, 6.84, 8.26], [10.95, 8.84, 0.79], [7.69, 3.32, 4.79], [8.14, 1.36, 0.01], [6.65, 8.36, 2.54], [5.36, 4.09, 11.04], [10.48, 4.97, 0.82], [2.11, 2.68, 11.31], [3.77, 3.5, 8.87], [5.24, 1.46, 4.77], [9.98, 6.92, 10.39], [6.81, 10.21, 0.22], [4.85, 5.9, 8.18], [0.61, 4.72, 9.69], [2.32, 4.58, 4.23], [8.11, 0.6, 3.67], [10.49, 3.36, 7.09], [3.25, 6.72, 5.61], [10.38, 4.06, 4.11]], "Ta": [[5.59, 4.03, 8.59], [8.51, 5.65, 10.34], [1.48, 1.01, 0.61], [9.46, 2.96, 5.54], [7.05, 5.09, 5.31], [10.68, 9.42, 5.87], [10.47, 7.06, 1.19], [6.41, 6.88, 7.87], [0.58, 6.82, 9.53], [10.78, 3.04, 8.94], [1.24, 4.39, 0.26], [3.9, 5.55, 4.12], [6.64, 2.59, 0.04], [4.96, 10.81, 0.4], [1.71, 6.54, 6.61], [0.54, 5.04, 3.66], [6.45, 1.34, 3.32], [10.06, 0.55, 3.09]]}}, "density": {"method": "The volume that VASP's r²SCAN+rVV10 gave after the learned potential's quench.", "known_error": "It was 4% from the measured density (root mean square) in 45 oxide glasses and dense films.", "g_per_cm3": 5.87}, "thermal_conductivity": {"method": "Calculated by the harmonic theory of Allen and Feldman, in r²SCAN+rVV10 without spin, by our plane-wave PAW DFT code. That relaxed the cell's atoms again at its volume, to 0.003 eV/Å, and found its force constants by perturbation theory, at 500 eV and Γ. They were interpolated to 4×4×4 wavevectors, with the long-ranged forces of the Born charges. A mode's diffusivity sums its couplings to the others by the heat flux, and we gave that sum's delta function a Gaussian's standard deviation of 1.2 meV, which is four spacings of the lower half of the modes. The modes have Bose–Einstein statistics, and the structure is frozen at every temperature. Anharmonicity, the long free paths of sound waves, any electrons' heat and a film's interfaces are left out.", "known_error": "It usually reads low, and it failed its check on films. For about 55 bulk oxide glasses at room temperature, it gave a median 0.8 of the measured value, and 0.65 to 1.1 for eight in ten. About a quarter of those were measured as diffusivities, which we multiplied by our own heat capacities. For 19 oxide and nitride films the median was 0.8 too, but that range was 0.5 to 1.6, and it predicted the changes between one laboratory's films no better than assuming none. In–Zn and In–Ga–Zn oxides read 0.45 to 0.75, and no oxide of Hf or Zr could be checked. Other temperatures are nearly unchecked, and the cold values can be much lower still, as Si₃N₄'s was at 100 K.", "at_300_k_w_per_m_k": 0.515, "along_x_y_and_z_at_300_k_w_per_m_k": [0.504, 0.504, 0.536], "by_temperature_w_per_m_k": {"100 K": 0.284, "150 K": 0.373, "200 K": 0.434, "250 K": 0.48, "300 K": 0.515, "400 K": 0.562, "500 K": 0.591, "600 K": 0.609}}, "dielectric_response": {"method": "Perturbation theory in r²SCAN+rVV10 by our DFT code, on a shifted 2×2×2 mesh, with the ions' part from the harmonic modes at Γ. One soft mode can dominate that part in a cell.", "known_error": "These weren't themselves checked against measurements. In 356 oxide cells both constants were a median 2% above those of a method in VASP, whose static constant erred by about 25% against measured oxides. That one was 1.6 to 1.8 times too high for five of nine films with much La or Zr, and only 0.4 to 0.6 of the four highest measured constants, those of Nb₂O₅, SrTa₂O₆, LaLuO₃ and a bismuth borate.", "electronic_dielectric_constant": 3.49, "static_dielectric_constant": 11.4, "mean_born_charges_e": {"Ge": 3.78, "O": -2.18, "Ta": 5.79}}, "run_times": ["r²SCAN+rVV10 relaxation, perturbation theory with a field and Allen–Feldman sums in our DFT code (96 atoms): 618 s on 16 vCPUs (AMD EPYC)."]}